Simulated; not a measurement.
{"property": "binding energies and charge levels of a defect pair", "host": "α-quartz SiO₂", "formula": "SiO2", "space_group": "P3_221", "defect": "Mg on a site of Si next to an interstitial Li", "symbol": "Mg_Si–Li_i", "method": "The defects' values and the gaps are calculated by DFT, and not measured. The main ones are the hybrid HSE06's, with PBE0's and r²SCAN's beside them where those were obtained. The program is the DFT code, a plane-wave PAW code, at 420 eV, with one mean-value k-point in each supercell. In every functional the cell is held at r²SCAN's lattice, and the host's sites and the distances between them are r²SCAN's. At each charge r²SCAN relaxed many starts in the small cell (sites, bonds made or broken, spins and random moves), and the best of those in the main cell. HSE06 then relaxed the best few at the charges that might be stable, with further starts where a carrier might settle on one atom. PBE0, whose gap is wider, relaxed HSE06's lowest states again. Charged cells have Kumagai and Oba's correction (Phys. Rev. B 89, 195205), by our own code, with the static permittivity. Band edges are the perfect crystal's in the same functional, a hybrid's from a coarse mesh plus r²SCAN's change to a fine one, and they aren't shifted to the measured gap. As a check of the size, r²SCAN's lowest structures were relaxed again in the large cell. There is no spin–orbit coupling, dispersion term or vibrational energy. Each run's spin is collinear and fixed. Open shells with no net spin were tried only on dangling bonds in a covalent crystal, or where some moments had turned over by themselves. Holes on separate anions were mostly tried only with parallel spins, so their net spin is undecided.", "known_error": "Against 60 measured levels of pairs, most of them in Si and none a deep one in an oxide, this method's HSE06 missed by 0.09 eV on average and by at most 0.42, so close levels or spins may be in the wrong order, and 14 of the 60 came out metastable or at or beyond a band's edge. Against 18 measured binding energies HSE06 missed by 0.21 eV on average and by at most 0.74, nearly always binding too strongly. Other functionals' values weren't checked against measurements. Levels in wide-gap oxides and nitrides are probably less sure, since they move with the share of exact exchange. The large cell moved about 95% of r²SCAN's levels and bindings by 0.09 eV or less, though it tends to move a layered host's further. Searching 61 defects again, with three times the random moves, found a lower state in HSE06 for 5 of them, by 0.2 to 0.5 eV, and at 7 of 183 stable charges.", "definitions": "The two parts are nearest neighbours of their kinds of site, and an interstitial lies beside its partner or on an atom beside it. A binding energy is the separate parts' energy less the pair's, so it's positive where they attract. At a fixed charge the parts share it in the cheapest way that their counted states allow, which may leave a hole (h⁺) or an electron (e⁻) to the crystal. At a given Fermi level each has its own stable charge, and electrons come and go at that level. A neutral defect is the lowest of its neutral state and its charged ones with their carriers given to the crystal, at the band's edge or self-trapped. Each charge has the lowest sites, shape and spin that were found for it, so a level may join states on unlike sites. Levels are thermodynamic. Stable charges, structures and unlabelled values are HSE06's. A level at or just beyond an edge is of a localised state, and may lie inside the real gap, above all where HSE06's is too narrow. Another functional's values are for the same charges, from its own valence band, and may lie outside its own gap. They're left out where no such state was obtained in it, or its lowest isn't counted. A state isn't counted if a carrier has over 30% of its weight spread on the far half of the atoms, so shallow, hydrogen-like levels are missing, and such a donor or acceptor shows as charged across the gap. Nor is one in which the host breaks down at an extreme charge, by joining its anions with more holes than the parts bring or by further atoms leaving their sites, though most that have a milder charge's shape do count, as do most pairs with v_O at +2. Such states weren't searched in full. A state's energy is its cell's less the perfect cell's, with its electrons exchanged at the valence band's top and no reservoir for its atoms. Its nearest atoms are in Å from its middle. An atom's moment is the spin in its share of the cell, which can be a neighbour's dangling bond's. A small v is a vacancy.", "notes_with_values_in_HSE06_unless_they_name_another_method": ["Some of these results are doubtful; see the notes after them."], "band_gap_eV": {"HSE06": 7.78, "PBE0": 8.55, "r2SCAN": 6.6}, "binding_energies": {"at_fixed_charge": [{"reaction": "Mg_Si(+1) + Li_i(+1) → Mg_Si–Li_i(+2)", "binding_eV": {"HSE06": 0.03, "r2SCAN": -0.03, "r2SCAN_in_the_large_cell": 0.16}}, {"reaction": "Mg_Si(0) + Li_i(+1) → Mg_Si–Li_i(+1)", "binding_eV": {"HSE06": 0.72, "PBE0": 0.72, "r2SCAN": 0.7, "r2SCAN_in_the_large_cell": 0.71}}, {"reaction": "Mg_Si(-1) + Li_i(+1) → Mg_Si–Li_i(0)", "binding_eV": {"HSE06": 1.72, "PBE0": 1.73, "r2SCAN": 1.58, "r2SCAN_in_the_large_cell": 1.59}}, {"reaction": "Mg_Si(-2) + Li_i(+1) → Mg_Si–Li_i(-1)", "binding_eV": {"HSE06": 2.75, "PBE0": 2.75, "r2SCAN": 2.71, "r2SCAN_in_the_large_cell": 2.68}}], "by_fermi_level_in_HSE06": [{"fermi_level": "the valence band's top", "reaction": "Mg_Si(+1) + Li_i(+1) → Mg_Si–Li_i(+2)", "doubt": "Undecided, since in HSE06 it would move by -0.5 eV with the rearranged states that aren't counted.", "binding_eV": {"HSE06": 0.03}}, {"fermi_level": "mid-gap", "reaction": "Mg_Si(-2) + Li_i(+1) → Mg_Si–Li_i(-1)", "binding_eV": {"HSE06": 2.75}}, {"fermi_level": "the conduction band's bottom", "reaction": "Mg_Si(-2) + Li_i(-1) → Mg_Si–Li_i(-1) + 2 e⁻", "binding_eV": {"HSE06": 0.71}}], "between_neutral_defects_in_HSE06": {"binding_eV": {"HSE06": 7.01}, "with_their_carriers_in_the_crystal": []}}, "stable_charges_in_HSE06": [2, 1, 0, -1], "charge_transition_levels": [{"transition": "(+2/+1)", "above_valence_band_eV": {"HSE06": 0.48, "PBE0": 0.87, "r2SCAN": -0.57, "r2SCAN_in_the_large_cell": -0.39}, "below_conduction_band_in_HSE06_eV": 7.31}, {"transition": "(+1/0)", "above_valence_band_eV": {"HSE06": 1.14, "PBE0": 1.53, "r2SCAN": 0.31, "r2SCAN_in_the_large_cell": 0.3}, "below_conduction_band_in_HSE06_eV": 6.64}, {"transition": "(0/-1)", "above_valence_band_eV": {"HSE06": 2.0, "PBE0": 2.39, "r2SCAN": 1.33, "r2SCAN_in_the_large_cell": 1.35}, "below_conduction_band_in_HSE06_eV": 5.78}], "parts_alone": {"Mg_Si": {"stable_charges_in_HSE06": [1, 0, -1, -2], "charge_transition_levels": [{"transition": "(+1/0)", "above_valence_band_eV": {"HSE06": 1.17, "r2SCAN": 0.16, "r2SCAN_in_the_large_cell": 0.15}, "below_conduction_band_in_HSE06_eV": 6.62}, {"transition": "(0/-1)", "above_valence_band_eV": {"HSE06": 2.14, "PBE0": 2.54, "r2SCAN": 1.19, "r2SCAN_in_the_large_cell": 1.19}, "below_conduction_band_in_HSE06_eV": 5.65}, {"transition": "(-1/-2)", "above_valence_band_eV": {"HSE06": 3.03, "PBE0": 3.41, "r2SCAN": 2.46, "r2SCAN_in_the_large_cell": 2.44}, "below_conduction_band_in_HSE06_eV": 4.76}]}, "Li_i": {"stable_charges_in_HSE06": [1, -1], "charge_transition_levels": [{"transition": "(+1/-1)", "above_valence_band_eV": {"HSE06": 6.76, "PBE0": 7.16, "r2SCAN": 5.89, "r2SCAN_in_the_large_cell": 5.89}, "below_conduction_band_in_HSE06_eV": 1.02}], "levels_of_metastable_charges_between": [{"transition": "(+1/0)", "above_valence_band_eV": {"HSE06": 7.43, "r2SCAN": 6.48}, "below_conduction_band_in_HSE06_eV": 0.35}, {"transition": "(0/-1)", "above_valence_band_eV": {"HSE06": 6.1, "r2SCAN": 5.29}, "below_conduction_band_in_HSE06_eV": 1.69}]}}, "states": [{"method": "HSE06", "charge": 2, "stable_for_fermi_levels_eV": [0.0, 0.48], "net_spin_μB": 1, "structure": "One Mg lies between the sites, with 5 O at 1.93 to 2.49 Å. One Li lies between the sites, with 4 O at 1.87 to 2.34 Å. A 4-fold site of Si is empty, 1.59 Å from the Mg and 2.11 Å from the Li. Those two atoms are 3.32 Å apart. Of the host's other atoms, these have drawn together: O–O from 2.65 to 1.45 Å. Its largest moments, in μB, are 0.84 on O.", "energy_eV": {"HSE06": -1491.515}, "of_which_Kumagai_Oba_correction_eV": 1.468, "nearest_atoms": ["Mg 0.49 1.40 0.56", "Li -0.76 -1.61 -0.09", "O 0.93 -0.99 -0.95", "O 1.77 -0.05 -0.26", "O -0.77 -0.01 0.89", "O -0.32 1.66 -1.25", "O -0.79 -3.64 0.25", "O -0.35 2.77 1.91"], "next_state_found": {"method": "HSE06", "higher_by_eV": {"HSE06": 0.58}, "net_spin_μB": 3, "structure": "One Li lies between the sites, with 4 O at 1.86 to 2.09 Å. One Mg lies between the sites, with 4 O at 1.87 to 2.06 Å. A 4-fold site of Si is empty, 2.29 Å from the Li and 1.42 Å from the Mg. Those two atoms are 3.28 Å apart. Its largest moments, in μB, are 0.92 on O, 0.84 on O and 0.83 on O."}}, {"method": "HSE06", "charge": 1, "stable_for_fermi_levels_eV": [0.48, 1.14], "net_spin_μB": 2, "structure": "One Li lies between the sites, with 4 O at 1.89 to 2.04 Å and 1 Mg at 2.58 Å. One Mg lies on a 4-fold site of Si, with 4 O at 1.87 to 1.96 Å and 1 Li at 2.58 Å. Those two atoms are 2.58 Å apart. Its largest moments, in μB, are 0.87 on O and 0.86 on O.", "energy_eV": {"HSE06": -1491.04}, "of_which_Kumagai_Oba_correction_eV": 0.351, "nearest_atoms": ["Li -0.66 -1.11 0.00", "Mg 0.66 1.11 0.00", "O 0.59 -0.32 -1.19", "O -0.57 0.36 1.19", "O 0.07 2.80 -0.79", "O 2.40 1.50 0.81", "O -0.54 -3.03 0.66", "O -2.39 -1.97 -0.64"], "next_state_found": {"method": "HSE06", "higher_by_eV": {"HSE06": 0.06}, "net_spin_μB": 0, "structure": "One Mg lies between the sites, with 4 O at 1.81 to 2.16 Å. One Li lies between the sites, with 4 O at 1.83 to 2.27 Å. A 4-fold site of Si is empty, 1.37 Å from the Mg and 2.17 Å from the Li. Those two atoms are 3.12 Å apart. Of the host's other atoms, these have drawn together: O–O from 2.65 to 1.45 Å."}}, {"method": "HSE06", "charge": 0, "stable_for_fermi_levels_eV": [1.14, 2.0], "net_spin_μB": 1, "structure": "One Mg lies on a 4-fold site of Si, with 4 O at 1.83 to 2.00 Å and 1 Li at 2.60 Å. One Li lies between the sites, with 4 O at 1.87 to 2.07 Å and 1 Mg at 2.60 Å. Those two atoms are 2.60 Å apart. Its largest moments, in μB, are 0.88 on O.", "energy_eV": {"HSE06": -1489.898}, "of_which_Kumagai_Oba_correction_eV": 0, "nearest_atoms": ["Mg 0.58 1.16 -0.04", "Li -0.58 -1.16 0.04", "O 0.06 2.79 -0.70", "O -0.51 0.27 1.24", "O 0.62 -0.37 -1.15", "O 2.38 1.43 0.76", "O -0.50 -3.09 0.65", "O -2.34 -2.00 -0.65"], "next_state_found": {"method": "HSE06", "higher_by_eV": {"HSE06": 0.23}, "net_spin_μB": 1, "structure": "One Li lies between the sites, with 4 O at 1.83 to 1.98 Å, 1 Mg at 2.44 Å and 1 Si at 2.57 Å. One Mg lies on a 4-fold site of Si, with 4 O at 1.86 to 1.88 Å and 1 Li at 2.44 Å. Those two atoms are 2.44 Å apart. Its largest moments, in μB, are 0.48 on O and 0.42 on O."}}, {"method": "HSE06", "charge": -1, "stable_for_fermi_levels_eV": [2.0, 7.78], "net_spin_μB": 0, "structure": "One Mg lies on a 4-fold site of Si, with 4 O at 1.85 to 1.95 Å and 1 Li at 2.62 Å. One Li lies between the sites, with 4 O at 1.84 to 2.07 Å and 1 Mg at 2.62 Å. Those two atoms are 2.62 Å apart.", "energy_eV": {"HSE06": -1487.899}, "of_which_Kumagai_Oba_correction_eV": 0.315, "nearest_atoms": ["Mg -1.31 0.00 0.00", "Li 1.31 0.00 0.00", "O 0.08 -0.61 1.22", "O 0.08 0.60 -1.22", "O -2.30 1.43 0.64", "O -2.34 -1.40 -0.63", "O 2.95 -1.06 -0.66", "O 2.95 1.07 0.67"], "next_state_found": {"method": "HSE06", "higher_by_eV": {"HSE06": 0.06}, "net_spin_μB": 0, "structure": "One Li lies between the sites, with 4 O at 1.84 to 2.07 Å and 1 Mg at 2.61 Å. One Mg lies 0.31 Å from a 4-fold site of Si, with 4 O at 1.85 to 1.94 Å and 1 Li at 2.61 Å. Those two atoms are 2.61 Å apart."}}, {"method": "HSE06", "charge": -2, "stable_for_fermi_levels_eV": null, "net_spin_μB": 1, "structure": "One Li lies between the sites, with 4 O at 1.87 to 2.03 Å. One Mg lies 0.32 Å from a 4-fold site of Si, with 4 O at 1.85 to 1.93 Å. Those two atoms are 2.64 Å apart. Its largest moments, in μB, are 0.47 on Si and 0.14 on O.", "energy_eV": {"HSE06": -1479.072}, "of_which_Kumagai_Oba_correction_eV": 1.281}, {"method": "HSE06", "charge": -3, "stable_for_fermi_levels_eV": null, "net_spin_μB": 0, "structure": "One Li lies between the sites, with 4 O at 1.88 to 1.98 Å. One Mg lies on a 4-fold site of Si, with 4 O at 1.85 to 1.92 Å. Those two atoms are 2.68 Å apart. Of the host's other atoms, these have drawn together: Si–Si from 3.06 to 2.23 Å.", "energy_eV": {"HSE06": -1471.312}, "of_which_Kumagai_Oba_correction_eV": 2.733}], "search": {"charges_tried": [-3, -2, -1, 0, 1, 2, 3], "r2SCAN_relaxations_in_the_small_cell": 552, "r2SCAN_relaxations_in_the_main_cell": 49, "HSE06_relaxations": 32}, "host_crystal": {"lattice": "relaxed in r²SCAN", "primitive_cell_Å": ["4.9208 0.0000 0.0000", "-2.4604 4.2615 0.0000", "0.0000 0.0000 5.4165"], "atoms_Å": ["Si 2.3079 0.0000 3.6110", "Si -1.1539 1.9987 1.8055", "Si 1.3064 2.2628 0.0000", "O -1.0889 3.1153 2.9720", "O 0.3069 1.7608 1.1665", "O 0.7820 3.6469 4.7775", "O 3.2424 0.6146 2.4444", "O 1.3715 1.1462 4.2499", "O 2.7673 2.5007 0.6389"], "static_permittivity_in_r2SCAN_xx_yy_zz": [4.4, 4.4, 4.6], "supercells": {"small": {"atoms": 72, "nearest_image_Å": 10.1}, "main": {"atoms": 144, "nearest_image_Å": 13, "matrix": [[-2, 1, 0], [-2, -3, 0], [2, 1, 2]], "k_point": [0.23, -0.23, -0.25]}, "large": {"atoms": 288, "nearest_image_Å": 16.9}}}, "notes_on_the_results": {"notes_with_values_in_HSE06_unless_they_name_another_method": ["Mg_Si–Li_i(+2) has more bonds between the host's anions than at -1, so its further holes may be held by the rearranged host as much as by the defect.", "Mg_Si–Li_i(+1) has another spin within 0.1 eV, so its spin is undecided.", "Mg_Si–Li_i(+3) has a state in which atoms of the host have joined or left their sites to take the further holes, which isn't counted. It would lie under the less positive charges for a Fermi level below 0.79 eV.", "Mg_Si(+1) has more of the host's atoms off their sites than at -2, so its further carriers may be held by the rearranged host as much as by the defect.", "Mg_Si(+1) wasn't searched in full, and its shape wasn't carried to further charges or to pairs, so a pair's binding against it may be too weak.", "Mg_Si(0) has more of the host's atoms off their sites than at -2, so its further carriers may be held by the rearranged host as much as by the defect.", "Mg_Si(+2) has a state in which atoms of the host have joined or left their sites to take the further holes, which isn't counted. It would lie under the less positive charges for a Fermi level below 1.37 eV.", "Li_i(-1) has more of the host's atoms off their sites than at +1, so its further carriers may be held by the rearranged host as much as by the defect."]}, "run_times": ["search of many r²SCAN relaxations, four at a time, in the small cell, 11 runs (72 to 73 atoms): 742 to 1,591 s each on 16 vCPUs (AMD EPYC).", "r²SCAN relaxation, in the main cell, 50 runs: 29 to 185 s each on 8 vCPUs (AMD EPYC, Intel Xeon).", "HSE06 band edges, in the primitive cell (9 atoms): 14 s on 32 vCPUs (AMD EPYC).", "r²SCAN band edges, in the primitive cell, 2 runs (9 atoms): 5 to 16 s each on 32 vCPUs (AMD EPYC).", "HSE06 relaxation, in the main cell, 33 runs: 5 to 18 s each on one H100.", "r²SCAN relaxation, in the large cell: 27 s on 32 vCPUs (AMD EPYC).", "r²SCAN relaxation, in the large cell, 4 runs: 6 to 10 s each on one H100.", "PBE0 relaxation, in the main cell, 5 runs: 5 to 11 s each on one H100.", "PBE0 band edges, in the primitive cell (9 atoms): 12 s on 32 vCPUs (AMD EPYC)."]}